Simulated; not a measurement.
{"formula": "YbTe", "space_group": "Fm-3m", "property": "the optical frequencies, with the atoms that move in each", "method": {"name": "lattice dynamics at Γ, starting from the crystal as relaxed in r²SCAN", "program": "our DFT code", "run_in": "r²SCAN", "as_run": ["Our DFT code calculated the vibrations at Γ by perturbation theory in r²SCAN, for the relaxed crystal."], "in_general": "The harmonic frequencies at the zone centre of the primitive cell are calculated in the ground state's own method and magnetic order, for a metal or an insulator. They leave out the longitudinal shift, anharmonicity and the rest of the zone, so they can't show that a crystal is stable. Against 15 or more crystals' measurements, r²SCAN's and HSE06's highest frequency was typically 2 or 3% off, more if soft. Our DFT code gives the force constants, or VASP the forces on displaced atoms, from which our own scripts take them. The scripts impose the crystal's symmetry and the acoustic sum rule, and find the modes."}, "notes": ["Our DFT code calculated the vibrations at Γ by perturbation theory in r²SCAN, for the relaxed crystal."], "values": {"lowest_optical_vibration_at_Γ_in_cm⁻¹": 116, "highest_vibration_at_Γ_without_the_longitudinal_shift_in_cm⁻¹": 116}, "structure": {"cell": {"a": 6.275}, "sites": [["Yb", "4a", 0, 0, 0], ["Te", "4b", 0.5, 0.5, 0.5]], "relaxed_in": "r²SCAN", "starting_structure": "a measured one from the Crystallography Open Database"}, "notes_on_the_results": {"notes": ["Optical vibrations at Γ in cm⁻¹: 116 (×3). Its kinetic energy is 58% Te and 42% Yb.", "Each element's frequency in cm⁻¹, if one of its atoms moved in every primitive cell, all in step, with the other atoms held, as a root mean square over sites and directions: Yb 76 and Te 88. The root mean square of all the frequencies at Γ, with the three acoustic ones as zero, is 82 cm⁻¹."]}, "run_times": {"this_calculation": ["Our DFT code, r²SCAN DFPT Γ-point phonons with their ground state (2 atoms, 15×15×15 k-mesh): 44 s on 16 vCPUs (Intel Xeon)."]}}